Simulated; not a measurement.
{"fragment": "CH3C(CH)CH2", "formula": "C4H6", "face": "Mo(321)", "about": "Part of a network of reactions for the thermal atomic layer deposition of Mo on itself. The slab was cut from the crystal at rev-vdW-DF2's lattice (a = 3.149 Å), and is 8.2 Å thick, with its lowest 45% of atoms held. It has narrow (110) terraces, between close-packed steps. In rev-vdW-DF2's tests of this slab with Cl, CO and an adatom, a finer k-mesh than the energies' moved an energy of adsorption by up to 0.02 eV (0.9%), a wider cell (where the site was the same) by 0.010 eV (0.5%), and more held layers by 0.007 eV (0.4%), where the percentages are of those energies' mean size.", "method": "Plane-wave PAW DFT. rev-vdW-DF2 made the structures and vibrations, from starts that learned potentials proposed, and r²SCAN+rVV10, optB88-vdW and RPBE are single points on those structures. optB88-vdW is close kin to rev-vdW-DF2, so their agreement shows little, and RPBE has no dispersion, so it binds large fragments too weakly. A star marks what is adsorbed. Each fragment is alone in its cell on a clean face, where a film that grows is crowded and rough. Energies are electronic, with no zero-point energy unless they say so. The slab is Mo66, with its lowest 30 atoms held, in a cell of 1.11 nm² by 25 Å, with a dipole correction. Its k-mesh is 2×2 shifted for structures and 3×3 for energies, which are extrapolated from a Gaussian smearing of 0.2 eV. Each energy had a search for lower electronic states. rev-vdW-DF2's also tested for a magnet, and the other methods have spin only where it found one. Free molecules and solids were relaxed in rev-vdW-DF2 too, in cells and meshes of their own, and each method has one cutoff for them and the slab. Atoms count as bonded within 1.22 times the sum of their covalent radii plus 0.1 Å, and hollows of different stacking aren't told apart. Wavenumbers are with the slab held still, so by the reduced mass the stretch of a bond to one of its atoms is too low, by up to about half where that atom is much the lighter.", "search": "The learned potential PET-MAD relaxed 112 starts, which were made by docking it at random sites. It then tried 64 changes to the lowest. Another learned potential relaxed 144 more starts. DFT relaxed 5 of the proposed structures.", "known_errors": ["Against 9 binding energies of H, O and small molecules on Ru, Rh and Ir, derived from measurements, the mean absolute error was 0.33 eV (29% of the mean size) in rev-vdW-DF2, 0.49 (43%) in r²SCAN+rVV10, 0.33 (29%) in optB88-vdW and 0.29 (25%) in RPBE. In rev-vdW-DF2, all of them were too strong. RPBE's error is mostly that of NH₃ and two alkanes, which it binds too weakly or not at all. In rev-vdW-DF2, 7 differences between them of over 0.2 eV (0.61 on average) were 25% off, and 100% had the right sign. So rev-vdW-DF2 missed our pass mark (0.2 eV and 25%, with differences under 50% off and 85% right in sign). Trends between faces are barely tested. No measured case had a halogen, a precursor or a large ligand, or was on Mo or a compound.", "A random 75 early fragments were searched again, about three times as hard and from another seed. In rev-vdW-DF2 that found a state over 0.1 eV lower (3% of a mean formation energy) in 6 of them, by at most 0.8 eV. The larger ones among them had had about 50 to 65 starts on PET-MAD, where later ones have 112."], "first_starts_that_became_something_else_on_PET-MAD": {"CH3C(C)CH2* + H*": 3, "CH3C(CH)CH* + H*": 1}, "formation_energy_eV": {"reaction": "4 CH4(g) → CH3C(CH)CH2* + 5 H2(g)", "rev-vdW-DF2": 1.94, "r²SCAN+rVV10": 2.15, "optB88-vdW": 2.0, "RPBE": 3.28, "range": "1.34 eV, 57% of their mean size (0.21 eV without RPBE)", "signs": "agree"}, "in_rev-vdW-DF2": {"bonded": "C to 2 Mo; C to 1 Mo; C to 3 Mo; H to 1 Mo", "bonds_to_the_slab_Å": {"C1–Mo(s)": [2.11, 2.3], "C3–Mo(s)": [2.29], "C4–Mo(s)": [2.42, 2.43, 2.44], "H5–Mo(s)": [2.07]}, "own_bonds_Å": {"C1–C3": 1.41, "C3–C4": 1.48, "C4–H5": 1.15, "C3–C7": 1.51}, "bader_charge_e": -0.98, "bader_charges_e": {"C1": -0.53, "C3": -0.12, "C4": -0.41, "C7": 0.03}, "work_function_eV": {"clean": 4.45, "with_it": 4.12}, "d_band_centre_of_the_bonded_atoms_when_clean_eV": -0.18, "largest_move_of_a_slab_atom_Å": 0.14, "wavenumbers_cm-1": "94 123 180 210 235 299 334 464 490 561 642 763 807 961 992 1008 1027 1108 1217 1334 1350 1356 1428 1432 2419 2863 2919 2944 2978 3017", "poses_and_their_eV_above_it_on_the_structures_mesh": [["C to 2 Mo; C to 1 Mo; C to 3 Mo; H to 1 Mo", 0.0], ["C to 3 Mo; C to 1 Mo; C to 2 Mo; H to 1 Mo", 0.04], ["C to 3 Mo; H to 1 Mo (×2); C to 1 Mo; C to 2 Mo", 0.12], ["C to 3 Mo; H to 1 Mo (×2); C to 2 Mo (×2)", 0.13], ["C to 3 Mo; H to 1 Mo (×2); C to 1 Mo; C to 2 Mo", 0.14]], "structure_Å": "C1 0.00 0.00 1.79; H2 0.51 0.71 2.46; C3 0.09 -1.37 2.12; C4 -0.69 -2.29 1.27; H5 -1.80 -2.00 1.28; H6 -0.64 -3.35 1.60; C7 0.78 -1.90 3.35; H8 0.07 -1.95 4.19; H9 1.61 -1.25 3.65; H10 1.17 -2.91 3.18; Mo(s) -0.92 0.89 0.12; Mo(s) 1.06 -1.11 0.07; Mo(s) -1.86 -1.50 -0.72; Mo(s) 0.11 -3.44 -0.71"}, "run_times": ["a search for a fragment's poses with the learned potential PET-MAD (76 atoms): 450 s on 16 vCPUs (Intel Xeon).", "relaxations with a learned potential, and not DFT (76 atoms): 29 s on one shared H100.", "rev-vdW-DF2 relaxation of a slab, 6 runs (66 to 76 atoms): 29 to 322 s each on 16 vCPUs (AMD EPYC, Intel Xeon).", "rev-vdW-DF2 single point on a slab, with a search for lower electronic states, 3 runs (66 to 76 atoms): 16 to 357 s each on 16 vCPUs (AMD EPYC).", "r²SCAN+rVV10 single point on a slab, with a search for lower electronic states, 2 runs (66 to 76 atoms): 117 to 161 s each on 16 vCPUs (AMD EPYC).", "optB88-vdW single point on a slab, with a search for lower electronic states, 2 runs (66 to 76 atoms): 36 to 125 s each on 16 vCPUs (AMD EPYC, Intel Xeon).", "RPBE single point on a slab, with a search for lower electronic states, 2 runs (66 to 76 atoms): 34 to 67 s each on 16 vCPUs (AMD EPYC, Intel Xeon).", "rev-vdW-DF2 force constants of an adsorbate by finite differences in the DFT code, 2 runs (76 atoms): 664 to 922 s each on 16 vCPUs (Intel Xeon)."]}